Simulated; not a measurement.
{"property": "capture of carriers at a defect's level", "host": "α-Al₂O₃", "formula": "Al2O3", "space_group": "R-3c", "defect": "La on a site of Al next to La on a site of Al", "symbol": "La_Al–La_Al", "level": "(0/-1)", "series": ["Capture at the levels of La_Al–La_Al in α-Al₂O₃", "Capture at the (0/-1) level of La_Al in α-Al₂O₃, alone and with a neighbouring defect"], "method": "Every value is calculated by DFT, and not measured, in our plane-wave PAW DFT code. Each is under its method's name: the screened hybrid HSE06; DD-r²SCAN, which is r²SCAN with a share of 1/ε∞ = 0.322 of unscreened exact exchange; the middle-range hybrid HISS; or plain r²SCAN, whose gap is too narrow. The cell has 190 sites, on r²SCAN's lattice, with one mean-value k-point and smooth cutoffs centred on 510 eV (HSE06 and HISS) and 540 eV (DD-r²SCAN and r²SCAN). Each charge's start came from a search of many sites, shapes and spins in r²SCAN and HSE06, on an earlier build. HSE06 relaxed those starts. To find two states that a downhill path joins, one charge's structure is then given the other charge and relaxed. Each method relaxed both states at those spins, and followed each along the line through the minima, with closed shells kept unpolarised. Lower electronic states were searched for at both minima's structures, and not at the other points. The points take a looser SCF tolerance than the default, which moved a test's energy by under 0.2 meV. Where the carrier leaves its orbital on the defect, the difference of the two curves is extended as a straight line. Levels have Kumagai and Oba's correction (Phys. Rev. B 89, 195205), and count from that method's own band edges. The ions beyond the cell are added, as a second vibration that a point charge displaces, to the relaxation energies, Huang–Rhys factors, light, barriers and cross-sections. Cross-sections follow Alkauskas, Yan and Van de Walle (Phys. Rev. B 90, 075202), on each method's anharmonic curves. All take HSE06's electron–phonon coupling with the bands within 26 meV of the edge, uncorrected for the cell's charge, and a point charge's Sommerfeld factor at HSE06's harmonic mean mass. That analysis is by our own code. There is no spin–orbit coupling, dispersion term, vibrational entropy or narrowing of the gap by vibrations.", "lab_check": {"result": "This kind missed most of the marks that were set before it was compared with measurements. Only its levels passed. The figures are HSE06's, mostly for Si, Ge and GaN, and no gate oxide or silicon nitride was checked.", "levels": "Passed in HSE06 and DD-r²SCAN, and missed in the other two. 55 of 57 were found, and missed by 0.13 eV on average (10% of the gap), and by up to 0.67. DD-r²SCAN's missed by 0.13, HISS's by 0.18 and r²SCAN's by 0.28. Differences within a host missed by 0.14 eV, which is 90% of their mean size, though those over 0.2 eV had the right sign in 93% of pairs. The only three in oxides (Ga₂O₃ and ZnO) were all about 0.4 eV too shallow (34 to 71% of their depth). HSE06's gaps of GaN and AlN are 8% too narrow, and the other hybrids' 5 to 16% too wide. Oxides' gaps may be further off.", "relaxation_energies": "Missed. 20 were too large by 0.17 eV on average (53% of the measured mean), as an offset and not a factor, and the other hybrids' were larger still. In GaN about 0.07 eV of that comes from how the measured ones are defined. Changes within a host were good to 28%, and those over 0.1 eV had the right sign in 96% of pairs. Ten phonon energies were 37% too low, largely as they leave out the ions beyond the cell.", "light": "Missed. All 16 energies were too low, by 0.45 eV on average (17%; DD-r²SCAN's missed by 12% and HISS's by 11%) and by up to 1.3 in ZnO, though changes over 0.2 eV within a host all had the right sign. Ten widths in GaN were within 11% on average, but their order was unreliable.", "cross_sections": "Missed badly. 30 of 44 got a value. The 16 that release under three times their relaxation energy were off by a median factor of 10, and by up to 10⁵. The other 14 were off by a median factor of about 6,000, and by up to 10¹⁰ or more, nearly all too low, as were all 7 at attractive centres.", "barriers": "Missed. The cross-sections' own had a value for only 11, which missed by 0.02 eV on average, or as much as their size. Of the 16 classical barriers on the curves, 8 were under 0.1 eV, and the rest were 0.12 to 2.3 eV. So a high barrier or a small cross-section here doesn't show that the real capture is slow."}, "known_error": "A random sample, of 69 levels of 25 defects, was repeated in HSE06 in a cell about twice as large, at one k-point. In gaps over 2 eV the levels moved by 0.3% of the gap on average, the relaxation energies by 1.5% of their mean and the barriers by 5% of theirs. In narrower gaps those were 1.3%, 7% and 27%, the last mostly in a few cases. Cross-sections typically moved under twofold, but at worst by over 10⁵ (in Ge). By the later, fuller set of those repeats, about one in nine distances between the minima, and one in seven Huang–Rhys factors, moved by 10% or more. Searching 26 crossings in all coordinates changed their barriers by about 20% of their mean, and lowered 5 by over 0.1 eV. In a small cell, VASP's HSE06 repeated 172 sums of the two relaxation energies to 0.3% of their mean in the wider gaps, and to 0.5% in the narrower. In one more it ended in another electronic state, and was 55% higher. A barrier that rests on an extended curve is rough. Searching 61 defects again, with three times the random moves, found a lower state at 7 of their 183 stable charges (4%).", "definitions": "Q is the mass-weighted distance along the straight line from the higher charge's minimum (x = 0) to the lower's (x = 1). A charge's relaxation energy is its energy at the other's structure above its own minimum. Its phonon energy is from the cell's curvature along Q about that minimum, and its Huang–Rhys factor counts the phonons in its relaxation. A barrier on the curves is the least classical energy at which the two states meet, with the carrier at its band's edge. Tunnelling or a crossing off the line can make a real activation energy far lower, and a repulsive centre's field adds to it. Marcus's is (released − λ)²/4λ, for the mean relaxation energy λ, where the two are within twofold. A capture is inverted if it releases more than the final charge's relaxation energy. Light's energies are vertical ones, between the level and that band's edge. They're given where they lie in the gap and both charges keep the carrier on the defect, and don't show that it glows. A width is at half height, for a Gaussian. It takes one vibration along the line for all those in the cell, and so is narrower than they would give wherever soft and stiff ones both take part. A cross-section is for direct capture by many phonons alone, into one final structure, and is the coefficient over √(3kT/m), with the density-of-states mass. It leaves out capture through excited or hydrogen-like states, other vibrations, Auger capture and light, so a real one can be far larger. The carrier is taken to be in its band, though many oxides trap holes by themselves. A host's atom between the sites, with an empty site beside it, has sometimes just swung aside by about 1 Å, with its bonds whole. A small v is a vacancy.", "band_gap_eV": {"HSE06": 8.11, "DD-r²SCAN": 10.15, "HISS": 9.45, "r²SCAN": 7.15}, "level_above_valence_band_eV": {"HSE06": 8.03, "DD-r²SCAN": 9.16, "HISS": 8.78, "r²SCAN": 7.13}, "distance_between_the_minima_u½Å": {"HSE06": 2.92, "DD-r²SCAN": 2.97, "HISS": 3.0, "r²SCAN": 2.72}, "longest_move_of_an_atom_Å": {"HSE06": 0.21, "DD-r²SCAN": 0.22, "HISS": 0.22, "r²SCAN": 0.19}, "part_of_each_relaxation_energy_from_ions_beyond_the_cell_eV": 0.39, "states": [{"charge": 0, "net_spin_μB": 0, "structure_in_HSE06": "One La lies 0.54 Å from a 6-fold site of Al, with 10 O at 2.14 to 3.04 Å. One La lies 0.56 Å from a 6-fold site of Al, with 10 O at 2.13 to 3.04 Å. Those two atoms are 3.52 Å apart.", "relaxation_energy_eV": {"HSE06": 1.31, "DD-r²SCAN": 1.4, "HISS": 1.38, "r²SCAN": 1.21}, "phonon_energy_meV": {"HSE06": 31, "DD-r²SCAN": 31, "HISS": 31, "r²SCAN": 31}, "Huang_Rhys_factor": {"HSE06": 34.0, "DD-r²SCAN": 36.0, "HISS": 36.0, "r²SCAN": 30.0}}, {"charge": -1, "net_spin_μB": 1, "structure_in_HSE06": "One La lies 0.55 Å from a 6-fold site of Al, with 9 O at 2.17 to 3.02 Å. One La lies 0.41 Å from a 6-fold site of Al, with 10 O at 2.19 to 3.04 Å. Those two atoms are 3.29 Å apart.", "relaxation_is_a_rough_one_from_an_extended_curve_in": "HSE06, DD-r²SCAN, HISS and r²SCAN", "relaxation_energy_eV": {"HSE06": 1.35, "DD-r²SCAN": 1.51, "HISS": 1.49, "r²SCAN": 1.15}, "phonon_energy_meV": {"HSE06": 33, "DD-r²SCAN": 34, "HISS": 34, "r²SCAN": 33}, "Huang_Rhys_factor": {"HSE06": 33.0, "DD-r²SCAN": 37.0, "HISS": 36.0, "r²SCAN": 27.0}}], "electron_capture": {"reaction": "La_Al–La_Al(0) + e⁻ → La_Al–La_Al(-1)", "centre": "neutral", "energy_released_eV": {"HSE06": 0.08, "DD-r²SCAN": 0.99, "HISS": 0.66, "r²SCAN": 0.02}, "barrier_rests_on_an_extended_curve_in": "HSE06 and DD-r²SCAN", "barrier_on_the_curves_eV": {"DD-r²SCAN": 0.05}, "Marcus's_barrier_eV": {"HSE06": 0.29, "DD-r²SCAN": 0.04, "HISS": 0.1, "r²SCAN": 0.29}, "absorbed_light_that_frees_the_carrier_eV": {"HSE06": 1.4, "DD-r²SCAN": 2.39, "HISS": 2.04, "r²SCAN": 1.23}, "direct_multiphonon_cross_section_at_300_K_cm²": {"HSE06": 5.4e-19, "DD-r²SCAN": 9e-15, "HISS": 7.5e-16, "r²SCAN": 5.8e-19}, "its_range_among_the_hybrids_in_decades": 4.2, "in_HSE06": {"coupling_eV_per_u½Å": 0.07, "coupling_taken_at": "La_Al–La_Al(-1)", "Sommerfeld_factor_at_300_K": 1.0, "coefficient_at_300_K_cm³_per_s": 1e-11, "cross_section_cm²": {"150 K": 1.4e-21, "450 K": 7.2e-18}, "its_activation_energy_near_300_K_eV": 0.19}}, "hole_capture": {"reaction": "La_Al–La_Al(-1) + h⁺ → La_Al–La_Al(0)", "centre": "attractive", "energy_released_eV": {"HSE06": 8.03, "DD-r²SCAN": 9.16, "HISS": 8.78, "r²SCAN": 7.13}, "barrier_rests_on_an_extended_curve_in": "r²SCAN", "barrier_on_the_curves_eV": {"HSE06": "over 2.5", "DD-r²SCAN": "over 2.5", "HISS": "over 2.5", "r²SCAN": "over 2.5"}, "Marcus's_barrier_eV": {"HSE06": "over 2.5", "DD-r²SCAN": "over 2.5", "HISS": "over 2.5", "r²SCAN": "over 2.5"}, "emitted_light_eV": {"HSE06": 6.72, "DD-r²SCAN": 7.76, "HISS": 7.41, "r²SCAN": 5.93}, "its_width_at_0_K_eV": {"HSE06": 0.61, "DD-r²SCAN": 0.63, "HISS": 0.62, "r²SCAN": 0.6}, "doubts_on_the_cross_section": "In HSE06 the capture releases over three times its relaxation energy, where one vibration gives far too little, and other routes usually take over. An attractive centre often captures much faster through its hydrogen-like states.", "direct_multiphonon_cross_section_at_300_K_cm²": {"HSE06": "under 1e-24", "DD-r²SCAN": "under 1e-24", "HISS": "under 1e-24", "r²SCAN": "under 1e-24"}, "in_HSE06": {"coupling_eV_per_u½Å": 0.038, "coupling_taken_at": "La_Al–La_Al(-1)", "Sommerfeld_factor_at_300_K": 15.0}}, "agreement_between_methods": {"the_level_lies": {"in the gap's upper half": "HSE06, DD-r²SCAN, HISS and r²SCAN"}, "the_lower_barrier_on_the_curves_is": {"the electron's": "HSE06, DD-r²SCAN, HISS and r²SCAN"}, "the_electron's_capture_is": {"not inverted": "HSE06, DD-r²SCAN, HISS and r²SCAN"}, "the_hole's_capture_is": {"inverted": "HSE06, DD-r²SCAN, HISS and r²SCAN"}, "range_of_λ_among_the_hybrids_as_percent_of_its_mean": 9}, "atoms_in_HSE06": {"orbital_that_takes_the_carrier": "By Löwdin's projections at x = 0.5 and one k-point, which can make like atoms differ, it has 41% on La2 (mostly d) and 34% on La1 (mostly d), and 3% on the half of the atoms that is furthest from the defect.", "bonds_and_near_distances_that_change_most_Å_from_0_to_-1": ["O7–La2 2.810 → 3.043", "La1–La2 3.52 → 3.29", "O6–La1 2.800 → 2.989", "O9–La2 2.834 → 3.020", "O6–Al1 1.943 → 1.800", "O10–La2 3.043 → 3.182", "O8–La2 3.116 → 3.004"], "columns": "atom | place at x = 0, in Å from the defect's middle | move to x = 1, in Å | moments at x = 0 and 1, in μB | Bader charges likewise", "nearest_atoms": ["La1 | 1.20 0.68 -1.09 | -0.06 0.01 0.01 | 0.00 0.29 | 2.10 1.85", "La2 | -1.20 -0.68 1.09 | 0.11 0.06 -0.15 | 0.00 0.34 | 2.10 1.78", "O1 | -2.30 -2.47 1.39 | 0.03 0.05 0.00 | 0.00 0.01 | -1.63 -1.66", "O2 | -0.92 0.71 -0.84 | -0.09 0.08 -0.11 | 0.00 0.03 | -1.55 -1.57", "O3 | -2.13 1.23 1.44 | 0.00 0.01 0.00 | 0.00 0.01 | -1.64 -1.66", "O4 | 2.21 2.55 -0.76 | 0.00 0.01 0.02 | 0.00 0.01 | -1.63 -1.65", "O5 | 2.43 -1.08 -0.79 | -0.01 0.01 0.03 | 0.00 0.01 | -1.64 -1.66", "O6 | 0.97 -0.76 1.30 | 0.06 -0.07 0.19 | 0.00 0.06 | -1.63 -1.68", "O7 | -2.75 -0.58 3.43 | -0.02 0.01 0.05 | 0.00 0.01 | -1.71 -1.73", "O8 | 0.35 2.02 1.25 | -0.01 -0.02 0.01 | 0.00 0.00 | -1.70 -1.70", "O9 | -0.41 -2.10 3.40 | 0.00 -0.03 0.06 | 0.00 0.00 | -1.71 -1.72", "O10 | -4.23 -0.79 1.37 | -0.01 0.00 0.00 | 0.00 0.01 | -1.72 -1.73", "Al1 | 1.36 -2.06 2.69 | 0.01 -0.01 0.06 | 0.00 0.01 | 2.59 2.58"]}, "curves_in_HSE06": {"columns": "x | Q in u½Å | the cell's energy in eV above its own minimum, of La_Al–La_Al(0) | of La_Al–La_Al(-1). Brackets mark a point that the curve leaves out, as one charge's electrons are changing their state there or before it, and a dash one that wasn't obtained.", "points": ["-1.57 | -4.58 | 2.616 | (3.123)", "-1.17 | -3.42 | 1.413 | (1.944)", "-0.78 | -2.28 | 0.610 | (1.159)", "-0.39 | -1.13 | 0.146 | (0.704)", "0.00 | 0.00 | 0.000 | (0.548)", "0.25 | 0.73 | 0.058 | (0.488)", "0.50 | 1.46 | 0.232 | 0.253", "0.75 | 2.19 | 0.518 | 0.066", "1.00 | 2.92 | 0.917 | 0.000", "1.37 | 3.99 | 1.709 | 0.151", "1.73 | 5.04 | 2.739 | 0.611", "2.09 | 6.10 | 4.051 | 1.410", "2.46 | 7.19 | 5.725 | 2.608"]}, "host_crystal": {"primitive_cell_Å": ["-4.7596 0.0000 0.0000", "2.3798 -4.1219 0.0000", "-2.3798 1.3740 4.3321"], "supercell_matrix": [[-2, -3, -1], [0, 2, -1], [3, 0, -1]], "nearest_image_Å": 12.7, "means_over_directions_in_r²SCAN": {"optical_permittivity": 3.1, "static_permittivity": 10.1, "mean_longitudinal_optical_phonon_meV": 108}, "masses_of_one_band_and_valley_in_HSE06": {"electron": {"density_of_states": 0.38, "harmonic_mean": 0.38}, "hole": {"density_of_states": 2.1, "harmonic_mean": 0.9}}}, "run_times": ["HSE06 relaxation and search for lower electronic states in our DFT code, 3 runs (190 atoms): 18 to 24 s each on one H100.", "HSE06 in our DFT code: both charges' relaxations, the points of both curves, and the searches for lower electronic states (190 atoms): 164 s on one H100.", "HSE06 relaxation of the perfect supercell, and band edges in the primitive cell, in our DFT code (190 atoms): 22 s on one H200.", "HSE06 electron–phonon couplings with the band edges in our DFT code (190 atoms): 82 s on one H100.", "DD-r²SCAN in our DFT code: both charges' relaxations, the points of both curves, and the searches for lower electronic states (190 atoms): 249 s on one H100.", "DD-r²SCAN relaxation of the perfect supercell, and band edges in the primitive cell, in our DFT code (190 atoms): 14 s on one H200.", "HISS in our DFT code: both charges' relaxations, the points of both curves, and the searches for lower electronic states (190 atoms): 209 s on one H100.", "HISS relaxation of the perfect supercell, and band edges in the primitive cell, in our DFT code (190 atoms): 28 s on one H200.", "r²SCAN in our DFT code: both charges' relaxations, the points of both curves, and the searches for lower electronic states (190 atoms): 546 s on 32 vCPUs (Intel Xeon 6975P-C).", "r²SCAN relaxation of the perfect supercell, and band edges in the primitive cell, in our DFT code (190 atoms): 12 s on 32 vCPUs (AMD EPYC)."]}